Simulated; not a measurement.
{"fragment": "H2", "formula": "H2", "covered_by": "(Cp)*, 4 in the cell, or 2.5 a nm²", "abbreviations": {"Cp": "cyclopentadienyl, C5H5"}, "face": "Ir(111)", "about": "Part of a network of reactions for the thermal atomic layer deposition of Ir on itself. The slab was cut from the crystal at rev-vdW-DF2's lattice (a = 3.859 Å), and is 11.1 Å thick, with its lowest 67% of atoms held. In rev-vdW-DF2's tests of this slab with Cl, CO and an adatom, a finer k-mesh than the energies' moved an energy of adsorption by up to 0.02 eV (1.0%), a wider cell (where the site was the same) by 0.05 eV (2.3%), and more held layers by 0.06 eV (2.9%), where the percentages are of those energies' mean size.", "method": "Plane-wave PAW DFT in our DFT code. rev-vdW-DF2 made the structures and vibrations, from starts that learned potentials proposed, and r²SCAN+rVV10, optB88-vdW and RPBE are single points on those structures. optB88-vdW is close kin to rev-vdW-DF2, so their agreement shows little. RPBE has no dispersion, so it binds large fragments too weakly, to the slab and to each other. A star marks what is adsorbed. Energies are electronic, with no zero-point energy unless they say so. PET-MAD ran with D3 dispersion. The slab is Ir150, with its lowest 100 atoms held, in a cell of 1.61 nm² by 30 Å, with a dipole correction. Its k-mesh is 2×2 shifted for structures and 3×3 shifted for energies, which are extrapolated from a Gaussian smearing of 0.2 eV. Each energy had a search for lower electronic states. rev-vdW-DF2's also tested for a magnet, and the other methods have spin only where it found one. In a bond or a structure the slab's atoms are marked (s) and the layer's (l), and z is from the slab's highest atom under the layer alone. Atoms count as bonded within 1.22 times the sum of their covalent radii plus 0.1 Å, and hollows of different stacking aren't told apart. Wavenumbers are with the slab held still, so by the reduced mass the stretch of a bond to one of its atoms is too low, by up to about half where that atom is much the lighter. The layer is held still too, so the stretch of a heavy atom's bond to one of its light atoms can be several times too low. The layer's copies are spectators, and whatever the equation names is added to them. Every structure has that same count, which stay whole on the slab but are arranged anew, and its energy is taken against the layer alone, as its own search arranged it, which needn't be the lowest way. What is added can squeeze the spectators into the rest of a small cell, which can cost more than on a wide face at this coverage. Only a metal atom that is added, bare or in a complex, may bond to spectators, and not if one of its ligands is their like. Any other bond to one counts as another species, and so as another step. Whether such a layer would form, or last at a process's temperature, isn't tested here.", "the_layer_alone_in_rev-vdW-DF2": {"copies_by_their_bonds": {"C to 1 Ir (×5)": 4}}, "known_errors": ["Against 9 binding energies of H, O and small molecules on Ru, Rh and Ir, derived from measurements, the mean absolute error was 0.33 eV (29% of the mean size) in rev-vdW-DF2, 0.49 (43%) in r²SCAN+rVV10, 0.33 (29%) in optB88-vdW and 0.29 (25%) in RPBE. In rev-vdW-DF2, all of them were too strong. RPBE's error is mostly that of NH₃ and two alkanes, which it binds too weakly or not at all. In rev-vdW-DF2, 7 differences between them of over 0.2 eV (0.61 on average) were 25% off, and 100% had the right sign. So rev-vdW-DF2 missed our pass mark (0.2 eV and 25%, with differences under 50% off and 85% right in sign). Trends between faces are barely tested. No measured case had a halogen, a precursor or a large ligand, or was on Mo or a compound.", "That check is of clean faces. Among spectators only two values were checked, water's binding among O on Ru and CO's barrier to burning among O on Rh (with 0.44 of a layer, against the measured 0.5), and the mean absolute error was 0.18 eV (20% of the mean size) in rev-vdW-DF2, 0.33 (37%) in r²SCAN+rVV10, 0.18 (21%) in optB88-vdW and 0.27 (30%) in RPBE. These are too few for a pass.", "A lower arrangement may exist. A fragment that is no step's reactant has seldom had such a start.", "Of 161 random states and tops on covered faces, a search twice as long from another seed found one lower by over 0.1 eV for 29 (18%), by 1.12 eV at most, and only a higher one for 25. It found one for 1 of the 2 that had none.", "In 14 random cases with no spin in the narrower cells, VASP's r²SCAN+rVV10 gave the saddles' heights over their two ends within 0.008 eV of this program's on average (1.0% of their mean size), and 0.04 eV at worst."], "search": "The learned potential PET-MAD relaxed 56 starts, and then 32 changes to the lowest. The starts brought the free molecule down onto the layer or into a hole in it, or took its poses from the clean face, so a lower form may lie behind a barrier. Another learned potential relaxed the lowest again. DFT relaxed 4 of the proposed structures.", "reaction": "H2(g) → H2*", "its_energy_eV": {"covered": {"rev-vdW-DF2": -0.11, "r²SCAN+rVV10": -0.11, "optB88-vdW": -0.14, "RPBE": 0.01, "range": "0.15 eV, of values near zero (0.03 eV without RPBE)", "signs": "too near zero to tell"}, "clean": {"rev-vdW-DF2": -0.05, "r²SCAN+rVV10": -0.06, "optB88-vdW": -0.06, "RPBE": 0.02}}, "rise_from_the_clean_face_eV": {"rev-vdW-DF2": -0.07, "r²SCAN+rVV10": -0.06, "optB88-vdW": -0.08, "RPBE": -0.02, "range": "0.06 eV, of values near zero (0.02 eV without RPBE)", "signs": "too near zero to tell"}, "in_rev-vdW-DF2": {"bonded": "it lies clear of the slab", "bonded_on_the_clean_face": "no bond to the slab", "bonds_to_the_slab_Å": "none, and the nearest contact is 3.47 Å", "own_bonds_Å": {"H1–H2": 0.76}, "bader_charge_e": -0.02, "bader_charges_e": {"H1": 0.01, "H2": -0.03}, "work_function_eV": {"the_layer_alone": 3.79, "with_it": 3.79}, "wavenumbers_cm-1": "97 109 145 328 335 4188", "to_the_nearest_spectators_Å": ["H1–H(l) 2.88", "H1–H(l) 2.95", "H1–H(l) 2.98"], "structure_Å": "H1 0.00 0.00 2.87; H2 0.00 -0.01 3.63; H(l) -1.64 -2.33 2.48; H(l) 2.92 -0.17 2.47; H(l) -1.32 2.64 2.47"}, "notes": ["Some of the clean face's values are from a cell of another width."], "run_times": ["a search for a fragment's layers with the learned potential PET-MAD (230 atoms): 4,885 s on 16 vCPUs (AMD EPYC).", "anneals by molecular dynamics, and relaxations with a learned potential, and not DFT (190 atoms): 156 s on one shared H100.", "relaxations with a learned potential, and not DFT, 2 runs (190 to 192 atoms): 1 to 2 s each on one shared H100.", "rev-vdW-DF2 relaxation of a slab in our DFT code, 8 runs (190 to 192 atoms): 208 to 1,520 s each on 16 vCPUs (AMD EPYC, Intel Xeon).", "a run of our DFT code that needed more memory, 2 runs (190 to 192 atoms): 359 to 796 s each on 16 vCPUs (AMD EPYC, Intel Xeon).", "rev-vdW-DF2 single point on a slab in our DFT code, with a search for lower electronic states, 2 runs (190 to 192 atoms): 742 to 879 s each on 32 vCPUs (AMD EPYC).", "a search for a fragment's poses with the learned potential PET-MAD (152 atoms): 260 s on 16 vCPUs (AMD EPYC).", "a search for a fragment's poses among spectators with the learned potential PET-MAD (192 atoms): 440 s on 16 vCPUs (AMD EPYC).", "r²SCAN+rVV10 single point on a slab in our DFT code, with a search for lower electronic states, 2 runs (190 to 192 atoms): 914 to 980 s each on 16 vCPUs (AMD EPYC).", "optB88-vdW single point on a slab in our DFT code, with a search for lower electronic states, 2 runs (190 to 192 atoms): 345 to 443 s each on 16 vCPUs (AMD EPYC, Intel Xeon).", "RPBE single point on a slab in our DFT code, with a search for lower electronic states, 2 runs (190 to 192 atoms): 242 to 275 s each on 16 vCPUs (AMD EPYC, Intel Xeon).", "rev-vdW-DF2 single point on a slab in our DFT code, with a search for lower electronic states (190 atoms): 147 s on 16 vCPUs (AMD EPYC).", "rev-vdW-DF2 force constants of an adsorbate by finite differences in our DFT code (192 atoms): 871 s on 16 vCPUs (AMD EPYC)."]}